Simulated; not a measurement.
{"formula": "NpBrClF", "space_group": "R3m", "property": "refractive index and optical absorption", "method": {"name": "r²SCAN+rVV10 by independent particles, moved to HSE06's gap, without excitons, local fields, phonons or spin–orbit coupling", "program": "dft", "known_error": "We have no test on magnets, and in our tests on 54 other crystals with direct gaps over 1.2 eV, it missed the refractive index measured below the gap by 3% on average."}, "notes": ["Spin–orbit coupling, which is left out, splits a partly filled f shell, and may change the gap and this spectrum markedly.", "The onsets share the error of HSE06's gap. We have no test on such magnets, and in our tests on four magnetic dioxides of actinides HSE06 missed the measured gap by 0.3 eV on average.", "Coordinates of k are in the reciprocal axes of the conventional cell.", "The remaining notes are on the crystal's structure and ground state.", "A partly filled 5f shell has several states in r²SCAN, and a calculation can end in one that is up to 0.1 eV per atom above the lowest, with another gap and another ranking of the magnetic orders.", "The ground state's moments on neptunium are the spins alone, without the orbital moments that spin–orbit coupling brings. The real moments on neptunium, and their order, may be quite different, or they may vanish.", "r²SCAN puts the filled 5f levels of neptunium too high and the empty ones too low, so the real gap may be much wider than r²SCAN's, as it was by 1.5 to 2 eV in our tests of three dioxides.", "With spin–orbit coupling a gap in r²SCAN+rVV10 is usually too narrow, so it needn't be nearer the real one than the gap without.", "r²SCAN+rVV10 can choose the wrong magnetic order, or give one to a crystal that really has none."], "caution": "The crystal's structure or ground state is in some doubt; see the notes after the results.", "values": {"refractive_index_at_long_wavelengths": 1.86, "electronic_permittivity": 3.48, "refractive_index_at_589_nm": 1.9, "refractive_index_at_589_nm_by_polarisation": {"across c": 1.92, "along c": 1.87}, "birefringence_at_long_wavelengths": 0.037, "birefringence_at_589_nm": 0.044, "abbe_number": 29, "onset_of_direct_absorption_at_1_per_μm_eV": 3.54, "onset_above_band_gap_eV": 0.07, "onset_of_direct_absorption_at_10_per_μm_eV": 3.58, "direct_absorption_at_589_nm_per_μm": 0, "efficiency_of_an_ideal_solar_cell_0.5_μm_thick_by_direct_absorption_percent": 1.1}, "structure": {"cell": {"a": 4.126, "c": 19.955}, "sites": [["Np", "3a", 0, 0, 0], ["Br", "3a", 0, 0, 0.4326], ["Cl", "3a", 0, 0, 0.2473], ["F", "3a", 0, 0, 0.668]], "relaxed_in": "r²SCAN+rVV10", "starting_structure": "a calculated one from the Alexandria database"}, "ground_state": {"method": "r²SCAN+rVV10", "program": "dft", "energy_above_hull_meV_per_atom": 17, "magnetic_order": "ferromagnetic", "kind_of_order_is_decided_in_this_method": false}, "notes_on_the_results": {"notes": ["Every transition is moved up by 1.59 eV, which makes the least direct gap 3.54 eV, as in HSE06. The band gap in HSE06 is 3.47 eV, and without phonons nothing is absorbed between the two.", "The transition across r²SCAN+rVV10's least direct gap, at a point near k = (0.1, 0, 1.4), is weak: its Kane energy 2|p|²/m is 0.01 eV, as a mean over polarisations (0.01 across c and 0.02 along c). No transition at that point up to 3.0 eV higher has a mean Kane energy of 1 eV. But absorption is strong just above that gap, so the transition across the least direct gap doesn't describe the edge.", "Up to 11 eV, the mean ε₂, smoothed by 0.1 eV, has 5 peaks, of which the lowest in energy and the most prominent are 0.87 at 3.7 eV, 2.2 at 6.9 eV, 5.8 at 9.3 eV and 5.8 at 10.0 eV.", "In a magnet one shift for all transitions is crude, and those within an ion's own shell, which colour many such crystals, are missing. Local fields would lower the index and the absorption most for light polarised perpendicular to its layers. In our tests on four layered semiconductors, that index less the one within the layers was 0.2 to 0.6 too high, so a large birefringence may be half the real one, and a small one many times too small or of the wrong sign. With Np, spin–orbit coupling could lower the edge by anything from almost nothing to about 1.2 eV, and no value from this spectrum is corrected for that. If p, d or f levels of Np form a band edge, spin–orbit coupling mixes them, which can brighten a weak or forbidden transition, though not one that parity forbids. r²SCAN+rVV10 misplaces the f levels of Np, so the transitions from or to them are unreliable.", "The remaining notes are on the crystal's structure and ground state.", "The magnetic order is undecided, since the lowest states are too close to rank with confidence."]}, "run_times": {"this_property": ["HSE06 single point with band energies, 2 runs (4 atoms, 108 k-points, bands at 5 k-points, spin-polarised): 61 to 91 s each on 16 vCPUs (Intel Xeon).", "PBEsol+U single point, 2 runs (4 atoms, 36 k-points, spin-polarised): 3 to 8 s each on 4 vCPUs.", "PBEsol+U search for the lowest filling of the orbitals (4 atoms, 36 k-points, spin-polarised, light settings): 16 s on 4 vCPUs (Intel Xeon).", "r²SCAN+rVV10 single point with independent-particle optics, 2 runs (4 atoms, 500 k-points, spin-polarised): 57 s (1 k-point for the optics, 20 empty bands) and 8.8 min (31 empty bands, k·p interpolation between the k-points) on 4 vCPUs (AMD EPYC).", "Together these used 81 vCPU-minutes."]}}